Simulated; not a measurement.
{"formula": "MgHfZn11", "space_group": "C2/m", "property": "Bader charges", "method": {"name": "r²SCAN, with Bader's analysis of the density", "program": "our DFT code", "known_error": "In our tests on over 100 crystals, our DFT code's and VASP's mean charges of an element differed by 0.01 e in the median, and by about 0.3 e at most, in perchlorates, where our DFT code's match a calculation with all the electrons."}, "notes": ["Sites are numbered by element in the order of the structure's list, and are given only where an element's atoms differ by 0.05 e or more.", "A Bader charge is not an oxidation state: in a salt it's usually smaller, and in an alloy it also counts how the atoms share the space.", "Our own script averages the atoms' charges, and gives any maximum of the density on a bond between two like atoms of a non-metal or metalloid to those atoms.", "Electrons between the atoms, as in an electride, count as an atom's unless the density has a maximum there.", "The values leave out spin–orbit coupling."], "values": {"mean_charges_e": {"Mg": 1.56, "Hf": 1.38, "Zn": -0.27}, "charges_of_unlike_sites_e": {"Zn1": -0.39, "Zn2": -0.13, "Zn3": -0.33, "Zn4": -0.24}, "mean_basin_volumes_Å3": {"Mg": 5.3, "Hf": 17.5, "Zn": 15.6}}, "structure": {"cell": {"a": 5.257, "b": 12.021, "c": 6.683, "beta": 112.84}, "sites": [["Mg", "2a", 0, 0, 0], ["Hf", "2c", 0, 0, 0.5], ["Zn", "2b", 0, 0.5, 0], ["Zn", "4f", 0.25, 0.25, 0.5], ["Zn", "8j", 0.0992, 0.3936, 0.708], ["Zn", "8j", 0.1853, 0.1788, 0.8461]], "relaxed_in": "r²SCAN", "starting_structure": "a calculated one from the Alexandria database"}, "ground_state": {"method": "r²SCAN", "program": "our DFT code", "energy_above_hull_meV_per_atom": 68, "magnetic_order": "none"}, "run_times": {"this_property": ["Our DFT code, r²SCAN single point with Bader charges (13 atoms, 450 k-points): 26 s on 16 vCPUs (AMD EPYC)."]}}